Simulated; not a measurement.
{"material": "Fm-3m Ag(110) on Pm-3m FeCo(110)", "family": "joints between two conductors", "design": {"substrate": "FeCo", "film": "Ag", "fit": 1}, "method": "One abrupt interface between two stoichiometric slabs in vacuum, at 0 K, with the film strained to the substrate. Indices are on the axes of each space group's standard setting. Each crystal was relaxed beforehand in r²SCAN+rVV10 in VASP. The learned potential PET-MAD ranked its faces and endings, and with D3 chose the arrangement, and but for magnetic metals and some other magnets set the film's thinning and inner displacements and each slab's far face, which DFT holds as they are. r²SCAN+rVV10 in our DFT code (PAW, 480 eV, dipole correction) relaxed up to 6 Å on each side of the interface, and the same atoms of each slab alone, for up to three pairs of endings. The values are those of the pair with the highest work of separation less the cost of its two cuts, which is the potential's less what the bare slabs gain in DFT.", "check_against_measurements": {"summary": "The works were compared with published values for 30 pairs. The 6 pairs of solid elements, whose values rest on estimated surface energies, were 0.27 J/m² off (root mean square), but the 24 of a metal on a carbide, nitride or boride, mostly measured as liquid drops and then raised by 28% (the median by which the solid metals' calculated surface energies exceed their liquids' measured surface tensions), were 1.3 J/m² too high on average, and their differences hardly beat predicting none (1.15 against 1.26 J/m²). The work functions of 41 faces, nearly all of elements, were 0.31 eV off, and 0.11 eV too low on average. Works between other compounds, and the distance, are unchecked. About a fifth of the library was added after this comparison: most of its magnets, ordered alloys and semimetals, every crystal of over 24 atoms, and those with Pr, Nd or a noble gas.", "properties": {"work of separation": {"bar": "missed, with an error in a change of 1.18 J/m², against a bar of 0.45 and 1.44 for predicting no change", "least_change_taken_as_resolved": "1.45 J/m²"}, "contact potential": {"bar": "missed, with an error in a change of 0.41 eV, against a bar of 0.30 and 0.82 for predicting no change", "least_change_taken_as_resolved": "0.45 eV"}}}, "warnings": ["Nothing tests how far the two crystals would react in time, or whether this interface could be grown. Other faces, endings or oxygen contents can give very different values."], "substrate": {"formula": "FeCo", "space_group": "Pm-3m", "lattice_lengths_A": [2.828, 2.828, 2.828], "face": "(110)", "cells_in_the_ending": 1, "outer_planes_before_relaxing": "FeCo, FeCo at 2.0 Å", "on_the_relaxed_bare_face": "each element's outermost atom lies at a depth of 0.0 Å for Fe and 0.1 Å for Co", "bare_work_function_eV": 5.01}, "film": {"formula": "Ag", "space_group": "Fm-3m", "lattice_lengths_A": [4.083, 4.083, 4.083], "face": "(110)", "cells_in_the_ending": 1, "outer_planes_before_relaxing": "Ag, Ag at 1.4 Å, Ag at 2.9 Å", "note": "The lattice lengths are the unstrained crystal's, and the bare levels the strained film's.", "bare_work_function_eV": 4.24}, "fit": "1 cell of Ag(110) on 1 of FeCo(110), with [1-10] along [001], in 11.3 Å² and 20 atoms; the film is strained by −2.0% and −2.0% in the plane and +2.4% along its normal", "values": {"work_of_separation_J_per_m2": 2.86, "shortest_distance_across_A": 2.65, "contact_potential_eV": -0.77}, "standard_errors": {}, "definitions": {"work_of_separation_J_per_m2": "The energy to part the interface into two relaxed slabs, with the film still strained.", "shortest_distance_across_A": "The shortest distance between an atom of the substrate and one of the film.", "contact_potential_eV": "The film's work function less the substrate's, on the bare faces that join."}, "search": ["the learned potential PET-MAD, with D3's dispersion, relaxed 32 placings, and has a work of separation of 2.90 J/m² for this one", "FeCo ends, before relaxing and in one cell of its face, in FeCo, FeCo at 2.0 Å", "the potential has no spin, and was given Cr in place of Fe and Ni in place of Co", "in the search, ferromagnetic FeCo kept its bulk's structure throughout"], "other_endings": [], "bonding": "shortest distance across 2.65 Å (Ag–Co, the film's atom first); contacts within 1.17 times their covalent radii and 0.7 Å of both atoms' shortest: Ag–Co 17.7 per nm² at 2.65 Å, Ag–Fe 17.7 per nm² at 2.85 Å", "structure": {"cell_A": [[2.828, 0.0, 0.0], [0.0, 3.999, 0.0], [0.0, 0.0, 35.84]], "symbols": "Fe Co Fe Co Fe Co Fe Co Fe Co Fe Co Ag Ag Ag Ag Ag Ag Ag Ag", "substrate_atoms": 12, "positions_from_the_learned_potential_A": [[0.0, 2.0, 6.77], [1.41, 0.0, 6.77], [0.0, 0.0, 8.77], [1.41, 2.0, 8.77], [0.0, 2.0, 10.77], [1.41, 0.0, 10.77], [0.0, 0.0, 12.77], [1.41, 2.0, 12.77], [0.0, 2.0, 14.77], [1.41, 0.0, 14.77], [0.0, 0.0, 16.77], [1.41, 2.0, 16.77], [1.41, 0.01, 29.07], [2.83, 2.01, 27.69], [1.41, 0.01, 26.17], [2.83, 2.01, 24.71], [1.41, 0.01, 23.23], [0.0, 2.0, 21.78], [1.42, 0.0, 20.27], [0.0, 2.0, 18.91]], "relaxed_positions_A": [[0.0, 2.0, 6.77], [1.41, 0.0, 6.77], [0.0, 0.0, 8.77], [1.41, 2.0, 8.77], [0.0, 2.0, 10.77], [1.41, 0.0, 10.77], [0.0, 0.0, 12.77], [1.41, 2.0, 12.75], [0.0, 2.0, 14.76], [1.41, 0.0, 14.78], [-0.0, 0.0, 16.84], [1.41, 2.0, 16.63], [1.41, 0.0, 29.04], [2.83, 2.0, 27.66], [1.42, 0.0, 26.15], [2.83, 2.0, 24.68], [1.41, 0.0, 23.21], [-0.0, 2.0, 21.74], [1.41, 0.0, 20.25], [0.0, 2.0, 18.87]], "largest_force_eV_per_A": 0.078}, "run_times": ["structure search with the learned potential PET-MAD and D3 (20 atoms): 54 s on 16 vCPUs (AMD EPYC).", "r²SCAN+rVV10 relaxation of a slab in our DFT code, 3 runs (8 to 20 atoms): 17 to 114 s each on 16 vCPUs (AMD EPYC).", "r²SCAN+rVV10 single point of a slab in our DFT code, 3 runs (8 to 20 atoms): 8 to 79 s each on 16 vCPUs (AMD EPYC)."]}